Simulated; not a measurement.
{"formula": "La2ScPt4Ga3", "space_group": "P-4m2", "property": "plasma frequency and Fermi velocity", "method": {"name": "r²SCAN", "program": "The DFT code and BoltzTraP2 26.3.1", "known_error": "In our tests on 28 metals, its plasma frequencies missed the measured ones by 13% in the median and were mostly too high, most of all in the magnets Fe and FeSn, at 1.7 and 2.6 times the measured."}, "notes": ["BoltzTraP2 interpolated the bands from 270 irreducible k-points. The sums over the Fermi surface are at 300 K, without spin–orbit coupling. The plasma frequency is Drude's, unscreened. All electrons are taken to have one mean free path λ, which isn't calculated. Correlations that make electrons heavier are left out."], "values": {"plasma_frequency_eV": 3.36, "rms_fermi_velocity_1e5_m_per_s": 3.64, "resistivity_times_mean_free_path_1e-16_ohm_m2": 17.4, "lowest_plasma_frequency_eV": 2.15, "highest_plasma_frequency_eV": 3.83, "resistivity_times_mean_free_path_along_best_axis_1e-16_ohm_m2": 13.2, "resistivity_times_mean_free_path_along_worst_axis_1e-16_ohm_m2": 48.1}, "structure": {"cell": {"a": 4.233, "c": 11.194}, "sites": [["La", "2g", 0, 0.5, 0.2611], ["Sc", "1a", 0, 0, 0], ["Pt", "1c", 0.5, 0.5, 0.5], ["Pt", "1d", 0, 0, 0.5], ["Pt", "2g", 0, 0.5, 0.8522], ["Ga", "1b", 0.5, 0.5, 0], ["Ga", "2g", 0, 0.5, 0.6254]], "relaxed_in": "r²SCAN", "starting_structure": "a calculated one from the Alexandria database"}, "ground_state": {"method": "r²SCAN", "program": "dft", "energy_above_hull_meV_per_atom": 40, "magnetic_order": "none"}, "notes_on_the_results": {"notes": ["The plasma frequency is 3.83 eV in the ab plane and 2.15 along c, with a root mean square of 3.36. On their own k-mesh, these sums have 0.65 states per eV and atom at the Fermi level.", "The resistivity times λ is 13.2 × 10⁻¹⁶ Ω m² in the ab plane and 48.1 along c, with a harmonic mean of 17.4."]}, "run_times": {"this_property": ["r²SCAN single point with band energies (10 atoms, 256 k-points, bands at 50 k-points): 29 s on 4 vCPUs (AMD EPYC).", "r²SCAN single point with band energies, 4 runs (10 atoms, 256 k-points): from 14 s (bands at 105 k-points) to 35 s (bands at 320 k-points) on 16 vCPUs (AMD EPYC), summing to 90 s.", "BoltzTraP2, band interpolation and Boltzmann transport, 3 runs (10 atoms): from 3 s (8 bands, 50 irreducible k-points) to 5 s (9 bands, 270 irreducible k-points) on 4 vCPUs (AMD EPYC), summing to 12 s.", "Together these used 27 vCPU-minutes."]}}